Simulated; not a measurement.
{"formula": "Ca2Bi10O17", "space_group": "Cm", "property": "refractive index and optical absorption", "method": {"name": "r²SCAN+rVV10 by independent particles, moved to HSE06's gap, without excitons, local fields, phonons or spin–orbit coupling", "program": "dft", "known_error": "In our tests on 54 crystals with direct gaps over 1.2 eV, it missed the refractive index measured below the gap by 3% on average, while Abbe numbers were about a quarter too high, and absorption near the edge was often only half the measured."}, "notes": ["If p, d or f levels of Bi form a band edge, spin–orbit coupling mixes them, which can brighten a weak or forbidden transition, though not one that parity forbids, and can shrink the spread between polarisations.", "The onsets share the error of HSE06's gap. In our tests on 150 semiconductors to which it gave 1 to 4 eV, HSE06 missed the measured gap by 0.3 eV on average, and was up to about 1 eV too narrow in ionic ones.", "The remaining notes are on the crystal's structure and ground state.", "Without spin–orbit coupling, a wide gap in r²SCAN+rVV10 of an oxide of Bi is typically within about 10% of the measured edge of absorption.", "With spin–orbit coupling a gap in r²SCAN+rVV10 is usually too narrow, so it needn't be nearer the real one than the gap without."], "caution": "Some of these results are doubtful; see the notes after them.", "values": {"refractive_index_at_long_wavelengths": 2.28, "electronic_permittivity": 5.21, "refractive_index_at_589_nm": 2.4, "refractive_index_at_589_nm_by_polarisation": {"at 6° from c": 2.32, "nearly perpendicular to the bc plane": 2.44, "along b": 2.46}, "birefringence_at_long_wavelengths": 0.101, "birefringence_at_589_nm": 0.138, "abbe_number": 13, "onset_of_direct_absorption_at_1_per_μm_eV": 3.14, "onset_above_band_gap_eV": 0.23, "onset_of_direct_absorption_at_10_per_μm_eV": 3.44, "direct_absorption_at_589_nm_per_μm": 0, "efficiency_of_an_ideal_solar_cell_0.5_μm_thick_by_direct_absorption_percent": 3.5}, "structure": {"cell": {"a": 13.842, "b": 7.712, "c": 9.549, "beta": 90.42}, "sites": [["Ca", "2a", 0.0041, 0, -0.0034], ["Ca", "2a", 0.5, 0, 0], ["Bi", "2a", 0.1682, 0, 0.6931], ["Bi", "2a", 0.3143, 0, 0.3411], ["Bi", "2a", 0.6632, 0, 0.7004], ["Bi", "2a", 0.8454, 0, 0.335], ["Bi", "4b", 0.0705, 0.2684, 0.3303], ["Bi", "4b", 0.2611, 0.2458, 0.0017], ["Bi", "4b", 0.4098, 0.2339, 0.6884], ["O", "2a", 0.0165, 0, 0.7522], ["O", "2a", 0.0976, 0, 0.3652], ["O", "2a", 0.1895, 0, 0.9141], ["O", "2a", 0.3376, 0, 0.6064], ["O", "2a", 0.3334, 0, 0.1197], ["O", "2a", 0.5052, 0, 0.7373], ["O", "2a", 0.6654, 0, 0.9162], ["O", "2a", 0.6946, 0, 0.32], ["O", "2a", 0.8587, 0, 0.1226], ["O", "4b", 0.0655, 0.2503, 0.1202], ["O", "4b", 0.2453, 0.2635, 0.7422], ["O", "4b", 0.404, 0.2351, 0.908], ["O", "4b", 0.4085, 0.215, 0.3521]], "relaxed_in": "r²SCAN+rVV10", "starting_structure": "a calculated one from the Alexandria database"}, "ground_state": {"method": "r²SCAN+rVV10", "program": "dft", "energy_above_hull_meV_per_atom": 106, "magnetic_order": "none"}, "notes_on_the_results": {"notes": ["Every transition is moved up by 0.69 eV, which makes the least direct gap 2.94 eV, as in HSE06. The band gap in HSE06 is 2.91 eV, and without phonons nothing is absorbed between the two.", "The transition across r²SCAN+rVV10's least direct gap, at Γ, is weak: its Kane energy 2|p|²/m is 0.05 eV, as a mean over polarisations. That is summed over the 2 transitions within about 0.03 eV of the lowest. The first transition at that point whose mean Kane energy is 1 eV or more lies 1.02 eV higher.", "Some polarisation reaches 1 per μm at 3.04 eV, and at 3.29 eV all of them do, a spread of 0.25 eV. The first polarisation lies along b and the last at 26° from c, 90° apart.", "Up to 10 eV, the mean ε₂, smoothed by 0.1 eV, has a peak of 6.5 at 6.8 eV.", "Sunlight (AM1.5G) offers 2.4 mA/cm² above the band gap of 2.91 eV, of which a film 500 nm thick on a mirror, with no reflection at its front, absorbs 1.5. With only the radiative loss of a perfect absorber with that gap, a film's efficiency would be 3.5%.", "Spin–orbit coupling, which is left out, narrows the least direct gap by 0.14 eV, and may move the onsets by as much.", "The remaining notes are on the crystal's structure and ground state.", "The crystal's relaxation moved far from the starting structure.", "Another structure of this formula, one from the Materials Project in space group Cm too but with its atoms arranged differently, lies 14 meV per atom below the crystal.", "The ground state's band edges weren't searched for again with spin–orbit coupling, so its gap with that may be too wide."]}, "run_times": {"this_property": ["HSE06 single point with band energies (29 atoms, 18 k-points, bands at 6 k-points): 69 s on 16 vCPUs (AMD EPYC).", "r²SCAN+rVV10 single point with independent-particle optics (29 atoms, 36 k-points, 248 bands, k·p interpolation between the k-points): 56 s on 16 vCPUs (AMD EPYC).", "r²SCAN+rVV10 single point with independent-particle optics (29 atoms, 36 k-points, 1 k-point for the optics, 55 empty bands): 42 s on 16 vCPUs (AMD EPYC).", "Together these used 45 vCPU-minutes."]}}